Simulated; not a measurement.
{"series": "Pt through openings in graphene", "what_changes": "the opening", "about": "These values are gathered from the members' own records, and the series may have further members that aren't given here. A pair of members is compared in the methods that have both. The methods disagree on it if two put it in opposite orders, each by more than any stated margin, and it's otherwise too close to tell if one is within that margin. Signs are counted likewise. A percentage is null where the mean size is within the margin. Agreement between methods doesn't show that they're right.", "quantities": [{"quantity": "the barrier for one neutral atom to pass through, from where it lands on the upper face (0 where it falls into the opening; a low one can hide a deep trap, as it leaves out the energy to get away), in eV", "methods_and_checks": ["Plane-wave PAW DFT in our DFT code, on a neutral, free-standing sheet. r²SCAN+rVV10 (in TaS₂ and NbS₂, rev-vdW-DF2) relaxed the minima and paths, which the learned potential PET-MAD-S 1.6 proposed, and the other functionals are single points at its structures. The barriers are unchecked, as we found no measured one for a metal's passage through a known opening. Against related measurements, mostly on supported sheets or bulk crystals, r²SCAN+rVV10 missed two of our marks. Taking a top under the free atom's energy plus 0.3 eV as passable, it gave 4 of 5 reported outcomes (3 of them inferred with DFT's help), but not the only one that was blocked, Au at bilayer silica. For K on graphene it gave a binding 46% (0.46 eV) stronger, and a height just over 7% lower, than those on graphite, against marks of 25% and 7%. It met our marks on 6 bond lengths in graphene's holes (1.2% off on average; 4 are EXAFS fits of N-doped carbon powders) and on adatoms' sites and magnetism (5 of 6 right, but not Co's site). The search can miss a lower path or minimum. A second one, with other random starts and twice the effort, moved 5 of 58 random cases' barriers by over 0.1 eV: one down by 0.4 eV (53%), and four up by 8 to 14%. Another learned potential led DFT to a barrier over 0.1 eV lower in 2 of 27 (by 4 to 5%), and to such a deeper minimum in 1 of 28 (by 7% of its binding). Cells about twice as large moved 10 barriers by 0.05 eV on average (1.5% of their mean, but 45% of the smallest), and their binding energies by up to 7%, though the cases that depend most on the k-mesh weren't among them. In 4 cases VASP, on the same structures, differed by up to 0.02 eV in the barrier (at most 8%) and up to 0.13 eV in the binding energy (29% of that one)."], "members": [{"member": "a 21.8° tilt boundary of pentagons and heptagons", "note": "In r²SCAN+rVV10 the cell's moment is 0 μB at the upper landing and 1 at the top, so the barrier assumes that the spin changes freely on the way.", "r²SCAN+rVV10": 4.98, "HSE06+rVV10": 5.63, "rev-vdW-DF2": 4.84, "RPBE": 4.67}, {"member": "a Stone–Wales defect", "note": "In r²SCAN+rVV10 the cell's moment is 0 μB at the upper landing and 2 at the top, so the barrier assumes that the spin changes freely on the way.", "r²SCAN+rVV10": 4.08, "HSE06+rVV10": 4.7, "rev-vdW-DF2": 4.11, "RPBE": 4.14}, {"member": "no defect", "r²SCAN+rVV10": 9.12, "HSE06+rVV10": 9.92, "rev-vdW-DF2": 8.66, "RPBE": 8.42}, {"member": "a single C vacancy", "note": "In r²SCAN+rVV10 the opening holds the atom 5.8 eV more tightly than the perfect sheet does, so getting away costs more than passing.", "r²SCAN+rVV10": 3.18, "HSE06+rVV10": 3.33, "rev-vdW-DF2": 3.23, "RPBE": 3.35}, {"member": "a single C vacancy whose 3 rim atoms are replaced by N", "note": "In r²SCAN+rVV10 the cell's moment is 3 μB at the upper landing and 1 at the top, so the barrier assumes that the spin changes freely on the way.", "r²SCAN+rVV10": 2.38, "HSE06+rVV10": 2.29, "rev-vdW-DF2": 2.14, "RPBE": 2.34}, {"member": "a divacancy", "note": "In r²SCAN+rVV10 the opening holds the atom 6.0 eV more tightly than the perfect sheet does, so getting away costs more than passing.", "r²SCAN+rVV10": 0.14, "HSE06+rVV10": 0.08, "rev-vdW-DF2": 0.18, "RPBE": 0.22}, {"member": "a divacancy rebuilt as three pentagons and three heptagons", "r²SCAN+rVV10": 2.87, "HSE06+rVV10": 3.12, "rev-vdW-DF2": 3.05, "RPBE": 3.3}, {"member": "a divacancy whose 4 rim atoms are replaced by N", "note": "From above the atom relaxes as far as it does from below, so no barrier was found on the way in. What holds it back is the depth of its minimum. In r²SCAN+rVV10 the opening holds the atom 6.4 eV more tightly than the perfect sheet does, so getting away costs more than passing.", "r²SCAN+rVV10": 0.0}, {"member": "a divacancy whose 4 rim atoms are replaced by N and O in turn", "note": "A trap lies on the path, out of which the atom has to climb about 1.3 eV in r²SCAN+rVV10, more than the barrier from above. A negative barrier means that those single points put the top's structure under the landing's, so that they show no barrier at that structure. In r²SCAN+rVV10 the opening holds the atom 1.6 eV more tightly than the perfect sheet does, so getting away costs more than passing.", "r²SCAN+rVV10": -0.04, "HSE06+rVV10": -0.02, "rev-vdW-DF2": -0.12, "RPBE": -0.11}, {"member": "a divacancy whose 4 rim atoms are replaced by O", "r²SCAN+rVV10": 2.39, "HSE06+rVV10": 2.9, "rev-vdW-DF2": 2.42, "RPBE": 2.34}, {"member": "a divacancy whose 4 rim atoms each carry one H", "note": "A trap lies on the path, out of which the atom has to climb about 1.7 eV in r²SCAN+rVV10, more than the barrier from above. The highest hop stays outside the sheet, on one face, so the crossing itself is easier than the barrier.", "r²SCAN+rVV10": 0.96, "HSE06+rVV10": 0.98, "rev-vdW-DF2": 0.96, "RPBE": 1.22}, {"member": "a trivacancy", "note": "From above the atom relaxes as far as it does from below, so no barrier was found on the way in. What holds it back is the depth of its minimum. In r²SCAN+rVV10 the opening holds the atom 7.0 eV more tightly than the perfect sheet does, so getting away costs more than passing.", "r²SCAN+rVV10": 0.0}, {"member": "a four-atom hole (one C and its three neighbours)", "note": "From above the atom relaxes as far as it does from below, so no barrier was found on the way in. What holds it back is the depth of its minimum. In r²SCAN+rVV10 the opening holds the atom 3.9 eV more tightly than the perfect sheet does, so getting away costs more than passing.", "r²SCAN+rVV10": 0.0}, {"member": "a four-atom hole (one C and its three neighbours) whose 6 rim atoms each carry one H", "note": "In r²SCAN+rVV10 the opening holds the atom 1.6 eV more tightly than the perfect sheet does, so getting away costs more than passing.", "r²SCAN+rVV10": 0.92, "HSE06+rVV10": 0.98, "rev-vdW-DF2": 0.84, "RPBE": 0.8}, {"member": "a six-atom hole (one ring)", "note": "From above the atom relaxes as far as it does from below, so no barrier was found on the way in. What holds it back is the depth of its minimum. In r²SCAN+rVV10 the opening holds the atom 6.6 eV more tightly than the perfect sheet does, so getting away costs more than passing.", "r²SCAN+rVV10": 0.0}, {"member": "a six-atom hole (one ring) whose 6 rim atoms are replaced by N", "note": "From above the atom relaxes as far as it does from below, so no barrier was found on the way in. What holds it back is the depth of its minimum. In r²SCAN+rVV10 the opening holds the atom 2.4 eV more tightly than the perfect sheet does, so getting away costs more than passing.", "r²SCAN+rVV10": 0.0}, {"member": "a six-atom hole (one ring) whose 6 rim atoms are replaced by O", "r²SCAN+rVV10": 2.04, "HSE06+rVV10": 2.2, "rev-vdW-DF2": 2.08, "RPBE": 2.02}, {"member": "a six-atom hole (one ring) whose 6 rim atoms each carry one F", "note": "A trap lies on the path, out of which the atom has to climb about 4.2 eV in r²SCAN+rVV10, more than the barrier from above.", "r²SCAN+rVV10": 2.13, "HSE06+rVV10": 2.31, "rev-vdW-DF2": 1.94, "RPBE": 1.88}, {"member": "a six-atom hole (one ring) whose 6 rim atoms each carry one H", "r²SCAN+rVV10": 0.99, "HSE06+rVV10": 1.27, "rev-vdW-DF2": 0.97, "RPBE": 1.13}], "agreement": {"margin": 0.1, "all methods": {"on_each_member's_sign": {"agree": 12, "disagree": 0, "too_close_to_tell": 2}, "on_each_pair's_order": {"agree": 82, "too_close_to_tell": 8}}, "HSE06+rVV10 against r²SCAN+rVV10": {"on_each_member's_sign": {"agree": 12, "disagree": 0, "too_close_to_tell": 2}, "on_each_pair's_order": {"agree": 83, "disagree": 0, "too_close_to_tell": 8}, "mean_difference": 0.254, "mean_absolute_difference_as_percent_of_the_mean_size": 10.6, "mean_absolute_difference_in_changes_between_members_as_percent_of_their_mean_size": 13.1}, "rev-vdW-DF2 against r²SCAN+rVV10": {"on_each_member's_sign": {"agree": 13, "disagree": 0}, "on_each_pair's_order": {"agree": 85, "disagree": 0, "too_close_to_tell": 6}, "mean_difference": -0.06, "mean_absolute_difference_as_percent_of_the_mean_size": 4.4, "mean_absolute_difference_in_changes_between_members_as_percent_of_their_mean_size": 6.9}, "RPBE against r²SCAN+rVV10": {"on_each_member's_sign": {"agree": 13, "disagree": 0}, "on_each_pair's_order": {"agree": 85, "disagree": 0, "too_close_to_tell": 6}, "mean_difference": -0.03, "mean_absolute_difference_as_percent_of_the_mean_size": 7.5, "mean_absolute_difference_in_changes_between_members_as_percent_of_their_mean_size": 12.2}}}, {"quantity": "the atom's binding energy in the deepest minimum that was found at the opening with the sheet's atoms in their places, from the free atom (positive where it binds), in eV", "methods_and_checks": ["Plane-wave PAW DFT in our DFT code, on a neutral, free-standing sheet. r²SCAN+rVV10 (in TaS₂ and NbS₂, rev-vdW-DF2) relaxed the minima and paths, which the learned potential PET-MAD-S 1.6 proposed, and the other functionals are single points at its structures. The barriers are unchecked, as we found no measured one for a metal's passage through a known opening. Against related measurements, mostly on supported sheets or bulk crystals, r²SCAN+rVV10 missed two of our marks. Taking a top under the free atom's energy plus 0.3 eV as passable, it gave 4 of 5 reported outcomes (3 of them inferred with DFT's help), but not the only one that was blocked, Au at bilayer silica. For K on graphene it gave a binding 46% (0.46 eV) stronger, and a height just over 7% lower, than those on graphite, against marks of 25% and 7%. It met our marks on 6 bond lengths in graphene's holes (1.2% off on average; 4 are EXAFS fits of N-doped carbon powders) and on adatoms' sites and magnetism (5 of 6 right, but not Co's site). The search can miss a lower path or minimum. A second one, with other random starts and twice the effort, moved 5 of 58 random cases' barriers by over 0.1 eV: one down by 0.4 eV (53%), and four up by 8 to 14%. Another learned potential led DFT to a barrier over 0.1 eV lower in 2 of 27 (by 4 to 5%), and to such a deeper minimum in 1 of 28 (by 7% of its binding). Cells about twice as large moved 10 barriers by 0.05 eV on average (1.5% of their mean, but 45% of the smallest), and their binding energies by up to 7%, though the cases that depend most on the k-mesh weren't among them. In 4 cases VASP, on the same structures, differed by up to 0.02 eV in the barrier (at most 8%) and up to 0.13 eV in the binding energy (29% of that one)."], "members": [{"member": "a 21.8° tilt boundary of pentagons and heptagons", "r²SCAN+rVV10": 2.22, "HSE06+rVV10": 2.01, "rev-vdW-DF2": 2.36, "RPBE": 1.68}, {"member": "a Stone–Wales defect", "r²SCAN+rVV10": 2.45, "HSE06+rVV10": 2.32, "rev-vdW-DF2": 2.51, "RPBE": 1.78}, {"member": "no defect", "r²SCAN+rVV10": 1.75, "HSE06+rVV10": 1.6, "rev-vdW-DF2": 1.86, "RPBE": 1.09}, {"member": "a single C vacancy", "r²SCAN+rVV10": 7.5, "HSE06+rVV10": 7.34, "rev-vdW-DF2": 7.41, "RPBE": 6.43}, {"member": "a single C vacancy whose 3 rim atoms are replaced by N", "r²SCAN+rVV10": 3.34, "HSE06+rVV10": 2.98, "rev-vdW-DF2": 3.17, "RPBE": 2.19}, {"member": "a divacancy", "r²SCAN+rVV10": 7.72, "HSE06+rVV10": 7.47, "rev-vdW-DF2": 7.09, "RPBE": 5.86}, {"member": "a divacancy rebuilt as three pentagons and three heptagons", "r²SCAN+rVV10": 2.71, "HSE06+rVV10": 2.58, "rev-vdW-DF2": 2.74, "RPBE": 1.95}, {"member": "a divacancy whose 4 rim atoms are replaced by N", "r²SCAN+rVV10": 8.19, "HSE06+rVV10": 8.02, "rev-vdW-DF2": 7.93, "RPBE": 6.49}, {"member": "a divacancy whose 4 rim atoms are replaced by N and O in turn", "r²SCAN+rVV10": 3.31, "HSE06+rVV10": 3.16, "rev-vdW-DF2": 3.06, "RPBE": 1.6}, {"member": "a divacancy whose 4 rim atoms are replaced by O", "r²SCAN+rVV10": 2.71, "HSE06+rVV10": 2.45, "rev-vdW-DF2": 2.8, "RPBE": 2.06}, {"member": "a divacancy whose 4 rim atoms each carry one H", "note": "In r²SCAN+rVV10 a minimum with an atom of the sheet out of its place lies 0.3 eV deeper.", "r²SCAN+rVV10": 2.84, "HSE06+rVV10": 2.56, "rev-vdW-DF2": 2.79, "RPBE": 1.82}, {"member": "a trivacancy", "r²SCAN+rVV10": 8.74, "HSE06+rVV10": 8.63, "rev-vdW-DF2": 8.42, "RPBE": 7.09}, {"member": "a four-atom hole (one C and its three neighbours)", "r²SCAN+rVV10": 5.66, "HSE06+rVV10": 5.34, "rev-vdW-DF2": 5.23, "RPBE": 3.95}, {"member": "a four-atom hole (one C and its three neighbours) whose 6 rim atoms each carry one H", "r²SCAN+rVV10": 3.4, "HSE06+rVV10": 3.2, "rev-vdW-DF2": 3.5, "RPBE": 2.5}, {"member": "a six-atom hole (one ring)", "r²SCAN+rVV10": 8.36, "HSE06+rVV10": 8.16, "rev-vdW-DF2": 8.9, "RPBE": 8.01}, {"member": "a six-atom hole (one ring) whose 6 rim atoms are replaced by N", "r²SCAN+rVV10": 4.19, "HSE06+rVV10": 3.81, "rev-vdW-DF2": 4.13, "RPBE": 3.21}, {"member": "a six-atom hole (one ring) whose 6 rim atoms are replaced by O", "r²SCAN+rVV10": 2.59, "HSE06+rVV10": 2.34, "rev-vdW-DF2": 2.65, "RPBE": 1.92}, {"member": "a six-atom hole (one ring) whose 6 rim atoms each carry one F", "note": "In r²SCAN+rVV10 a minimum with an atom of the sheet out of its place lies 2.09 eV deeper.", "r²SCAN+rVV10": 2.25, "HSE06+rVV10": 2.03, "rev-vdW-DF2": 2.3, "RPBE": 1.51}, {"member": "a six-atom hole (one ring) whose 6 rim atoms each carry one H", "r²SCAN+rVV10": 2.26, "HSE06+rVV10": 2.06, "rev-vdW-DF2": 2.35, "RPBE": 1.66}], "agreement": {"margin": 0.1, "all methods": {"on_each_member's_sign": {"agree": 19, "disagree": 0}, "on_each_pair's_order": {"agree": 146, "disagree": 11, "too_close_to_tell": 14}}, "HSE06+rVV10 against r²SCAN+rVV10": {"on_each_member's_sign": {"agree": 19, "disagree": 0}, "on_each_pair's_order": {"agree": 162, "disagree": 0, "too_close_to_tell": 9}, "mean_difference": -0.217, "mean_absolute_difference_as_percent_of_the_mean_size": 5.0, "mean_absolute_difference_in_changes_between_members_as_percent_of_their_mean_size": 3.3}, "rev-vdW-DF2 against r²SCAN+rVV10": {"on_each_member's_sign": {"agree": 19, "disagree": 0}, "on_each_pair's_order": {"agree": 159, "disagree": 2, "too_close_to_tell": 10}, "mean_difference": -0.0521, "mean_absolute_difference_as_percent_of_the_mean_size": 4.3, "mean_absolute_difference_in_changes_between_members_as_percent_of_their_mean_size": 10.3}, "RPBE against r²SCAN+rVV10": {"on_each_member's_sign": {"agree": 19, "disagree": 0}, "on_each_pair's_order": {"agree": 147, "disagree": 9, "too_close_to_tell": 15}, "mean_difference": -1.02, "mean_absolute_difference_as_percent_of_the_mean_size": 23.6, "mean_absolute_difference_in_changes_between_members_as_percent_of_their_mean_size": 19.9}}}]}